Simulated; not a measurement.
{"step": "Ta((CH3)3CN)(N(CH3)2)(NH2)* → Ta((CH3)3CN)(N(CH3)2)* + NH2*", "face": "ε-TaN(10-11)", "about": "Part of a network of reactions for the thermal atomic layer deposition of TaN on itself. The slab was cut from the crystal at rev-vdW-DF2's lattice (a = 5.210, c = 2.913 Å), and is 9.2 Å thick, with its lowest 58% of atoms held and N outermost. In rev-vdW-DF2 it had the lowest surface energy of 12 endings with the film's own formula, of 4 low-index faces that aren't polar, each in its smallest cell. In rev-vdW-DF2's tests of this slab with Cl, CO and an adatom, a finer k-mesh than the energies' moved an energy of adsorption by up to 0.02 eV (0.7%), a wider cell (where the site was the same) by 0.006 eV (0.3%), and more held layers by 0.03 eV (1.1%), where the percentages are of those energies' mean size. Vibrations are taken on a rigid slab, so by the reduced mass the stretch of a bond to one of its N, other than H's, can be a quarter or more too low. The film is taken to be this form of the crystal, though it may grow in another, or be amorphous.", "method": "Plane-wave PAW DFT in our DFT code. rev-vdW-DF2 made the structures and vibrations, from starts that learned potentials proposed, and r²SCAN+rVV10, optB88-vdW and RPBE are single points on those structures. optB88-vdW is close kin to rev-vdW-DF2, so their agreement shows little, and RPBE has no dispersion, so it binds large fragments too weakly. A star marks what is adsorbed. Each fragment is alone in its cell on a clean face, where a film that grows is crowded and rough. Energies are electronic, with no zero-point energy unless they say so. The slab is Ta84N84, with its lowest 98 atoms held, in a cell of 1.96 nm² by 27.5 Å, with a dipole correction. Its k-mesh is 2×2 shifted for structures and 2×2 shifted for energies, which are extrapolated from a Gaussian smearing of 0.2 eV. Each energy had a search for lower electronic states. rev-vdW-DF2's also tested for a magnet, and the other methods have spin only where it found one. Wavenumbers are with the slab held still, so by the reduced mass the stretch of a bond to one of its atoms is too low, by up to about half where that atom is much the lighter. Reactants and products are each at their lowest found, and apart, from runs that aren't among those timed here. Atoms count as bonded within 1.22 times the sum of their covalent radii plus 0.1 Å, and hollows of different stacking aren't told apart.", "search": "The learned potential PET-MAD began 18 scans and 40 guesses with the bonds half made, and refined the lowest, which it also tried at 24 other places. Another learned potential climbed from 32 copies of the lowest tops. DFT tried 3 of the lowest paths, and a lower one may exist. Moves between sites and conformers are taken to be faster than the step. One calculator jumped between all these structures, which is the likely cause of any warning on its trajectory's energy.", "known_errors": ["Against 15 barriers of small molecules on Ru, Rh, Ir and NiAl, derived from measurements (three are those of functionals that match molecular beams, one of them RPBE), the mean absolute error was 0.41 eV (46% of the mean size) in rev-vdW-DF2, 0.50 (55%) in r²SCAN+rVV10, 0.35 (39%) in optB88-vdW and 0.16 (18%) in RPBE. On average rev-vdW-DF2 put the 7 from the gas 0.56 eV (77%) too low, the 5 splittings on the surface 0.29 eV (31%) too low and the 3 recombinations 0.28 eV (22%) too high. In rev-vdW-DF2, 29 differences between them of over 0.2 eV (0.87 on average) were 58% off, and 86% had the right sign. So rev-vdW-DF2 missed our pass mark (0.2 eV and 25%, with differences under 50% off and 85% right in sign). RPBE met it. Trends between faces are barely tested. No measured case had a halogen, a precursor or a large ligand, or was on Mo or a silicide.", "In all 26 whole reactions that were checked against tabulated enthalpies (of metal halides, carbonyls and RuO₄), all four methods put the way from the gaseous precursor to the film too far uphill, by a mean 1.6 to 1.9 eV a molecule (47% to 57% of the mean size). Their spread doesn't show this error, and how it's shared among the steps is unknown.", "A random 162 steps were searched again on PET-MAD alone, about three times as hard and from another seed. In rev-vdW-DF2 its top was over 0.1 eV lower (about 14% of a typical barrier) in 24, and that much higher in 11. Only 10 of the lower ones were converged saddles that lead to the products, and those were at most 0.5 eV lower.", "As a test of the program alone, VASP made r²SCAN+rVV10 single points on the same structures for 1099 steps of smaller fragments without spin. Its barriers differed from our DFT code's by a mean 0.004 eV (0.6% of their mean size), and by at most 0.03."], "outcome": "The top is a saddle that was converged on DFT's forces, with a negative curvature along its mode. DFT relaxations from its two sides gave the structures before and after it. Those could stop at 0.05 eV/Å, so either may be a shelf and no true minimum.", "top_above_the_reactants_eV": {"rev-vdW-DF2": 0.93, "r²SCAN+rVV10": 1.04, "optB88-vdW": 0.97, "RPBE": 0.8, "range": "0.24 eV, 26% of their mean size (0.11 eV without RPBE)"}, "reaction_energy_eV": {"rev-vdW-DF2": -0.25, "r²SCAN+rVV10": -0.23, "optB88-vdW": -0.27, "RPBE": -0.14, "range": "0.13 eV, 58% of their mean size (0.04 eV without RPBE)", "signs": "agree"}, "rates": {"about": "By transition-state theory, at kT/h over the highest in free energy of the top and the two sides, with no tunnelling, diffusion or count of equivalent paths. Where two fragments meet, a constant is per site, and is to be multiplied by both coverages. The adsorbate's atoms vibrate harmonically on a rigid slab, with imaginary modes and those under 50 cm⁻¹ raised to that, which understates the entropy of what is loosely bound.", "°C": [200, 300, 400], "forward": {"rev-vdW-DF2_zero_point_change_to_the_top_eV": -0.01, "rev-vdW-DF2_prefactor_over_the_top_at_300_°C_per_s": "1.4e+13", "log10_rate_constant_per_s": {"rev-vdW-DF2": [3.3, 5.0, 6.3], "r²SCAN+rVV10": [2.2, 4.1, 5.5], "optB88-vdW": [2.8, 4.7, 5.9], "RPBE": [4.7, 6.2, 7.3], "range": [2.5, 2.1, 1.8], "range_without_RPBE": [1.1, 0.9, 0.8]}}, "backward": {"rev-vdW-DF2_zero_point_change_to_the_top_eV": -0.02, "rev-vdW-DF2_prefactor_over_the_top_at_300_°C_per_s": "2.1e+13", "log10_rate_constant_per_s": {"rev-vdW-DF2": [0.9, 3.1, 4.7], "r²SCAN+rVV10": [0.1, 2.4, 4.1], "optB88-vdW": [0.3, 2.6, 4.2], "RPBE": [3.6, 5.3, 6.5], "range": [3.5, 2.9, 2.4], "range_without_RPBE": [0.8, 0.7, 0.6]}}}, "in_rev-vdW-DF2": {"apart": {"Ta((CH3)3CN)(N(CH3)2)(NH2)*": "Ta to 1 N and 4 Ta; N to 1 Ta (×2)", "Ta((CH3)3CN)(N(CH3)2)*": "Ta to 1 N and 4 Ta; N to 1 Ta (×2)", "NH2*": "N to 2 Ta"}, "along_the_path": {"before": {"eV_against_the_top_on_the_structures_mesh": -0.61, "parting_Ta1–N25_Å": 2.13, "bonded": "Ta to 2 N and 4 Ta; N to 1 Ta (×2)"}, "top": {"eV_against_the_top_on_the_structures_mesh": 0.0, "parting_Ta1–N25_Å": 3.06, "bonded": "Ta to 2 N and 4 Ta; N to 1 Ta (×2)"}, "after": {"eV_against_the_top_on_the_structures_mesh": -1.08, "parting_Ta1–N25_Å": 4.24, "bonded": "Ta to 2 N and 4 Ta; N to 1 Ta; N to 2 Ta"}}, "at_the_top": {"bonds_to_the_slab_Å": {"Ta1–N(s)": [1.99, 2.13], "Ta1–Ta(s)": [2.76, 3.17, 3.28, 3.34], "N15–Ta(s)": [2.05], "N25–Ta(s)": [2.1]}, "own_bonds_Å": {"C2–C6": 1.53, "C6–C7": 1.54, "C6–C11": 1.53, "Ta1–N15": 2.04, "C6–N15": 1.5, "Ta1–N20": 2.0, "C16–N20": 1.46, "N20–C21": 1.47}, "bader_charge_e": 0.03, "bader_charges_e": {"Ta1": 2.07, "C2": 0.0, "C6": 0.34, "C7": 0.01, "C11": 0.02, "N15": -1.33, "C16": 0.34, "N20": -1.17, "C21": 0.32, "N25": -1.25}, "work_function_eV": {"clean": 4.27, "with_it": 3.56}, "d_band_centre_of_the_bonded_atoms_when_clean_eV": 0.95, "largest_move_of_a_slab_atom_Å": 0.23, "wavenumbers_cm-1": "139i 34 46 65 70 84 94 126 146 159 180 190 199 205 225 228 250 267 297 305 311 333 363 384 482 491 503 535 581 591 610 637 770 893 899 912 928 938 1008 1013 1035 1057 1113 1115 1149 1198 1209 1232 1332 1340 1368 1385 1411 1415 1418 1419 1429 1433 1438 1441 1447 1451 1461 1470 2879 2882 2903 2921 2929 2929 2940 2967 2996 2999 3002 3006 3014 3024 3035 3353 3460", "structure_Å": "Ta1 0.00 0.00 1.09; C2 3.96 1.57 2.44; H3 4.61 1.15 1.67; H4 3.75 2.62 2.20; H5 4.50 1.54 3.40; C6 2.65 0.77 2.57; C7 1.82 1.39 3.70; H8 2.41 1.42 4.63; H9 1.54 2.42 3.45; H10 0.92 0.80 3.89; C11 2.98 -0.69 2.89; H12 3.58 -0.77 3.81; H13 3.55 -1.14 2.06; H14 2.06 -1.28 3.03; N15 1.86 0.81 1.29; C16 -1.70 0.56 3.66; H17 -1.52 0.28 4.71; H18 -1.32 1.58 3.52; H19 -2.79 0.56 3.49; N20 -1.02 -0.38 2.77; C21 -1.44 -1.75 3.07; H22 -1.19 -2.00 4.12; H23 -0.92 -2.47 2.42; H24 -2.53 -1.89 2.93; N25 -1.02 2.89 1.18; H26 -1.77 2.89 1.88; H27 -0.18 3.34 1.55; Ta(s) -1.02 -0.94 -1.30; Ta(s) 2.27 -1.50 -0.85; Ta(s) -1.44 2.28 -0.78; N(s) 0.09 0.90 -0.84; Ta(s) 2.03 1.89 -0.44; N(s) 0.44 -1.73 0.21"}}, "notes": ["Whatever has over nine atoms other than H is in a wider cell than the rest. Each energy is taken against its own cell's clean slab."], "run_times": ["a search for a fragment's poses with the learned potential PET-MAD (195 atoms): 1,623 s on 16 vCPUs (AMD EPYC).", "a search for a step's saddles with the learned potential PET-MAD (195 atoms): 2,024 s on 16 vCPUs (Intel Xeon).", "rev-vdW-DF2 search for a saddle and its ends in our DFT code, with the learned potential PET-MAD choosing the steps (195 atoms): 7,866 s on 16 vCPUs (AMD EPYC).", "rev-vdW-DF2 relaxation of a slab in our DFT code (168 atoms): 202 s on 16 vCPUs (Intel Xeon).", "a run of our DFT code that needed more memory, 2 runs (168 to 195 atoms): 312 to 493 s each on 16 vCPUs (AMD EPYC).", "rev-vdW-DF2 single point on a slab in our DFT code, with a search for lower electronic states, 2 runs (168 to 195 atoms): 870 to 890 s each on 32 vCPUs (AMD EPYC).", "r²SCAN+rVV10 single point on a slab in our DFT code, with a search for lower electronic states, 2 runs (168 to 195 atoms): 601 to 1,000 s each on 16 vCPUs (AMD EPYC, Intel Xeon).", "optB88-vdW single point on a slab in our DFT code, with a search for lower electronic states, 2 runs (168 to 195 atoms): 205 to 496 s each on 16 vCPUs (AMD EPYC, Intel Xeon).", "RPBE single point on a slab in our DFT code, with a search for lower electronic states, 2 runs (168 to 195 atoms): 337 to 431 s each on 16 vCPUs (Intel Xeon).", "rev-vdW-DF2 single point on a slab in our DFT code, with a search for lower electronic states (168 atoms): 192 s on 16 vCPUs (AMD EPYC).", "searches for saddles and their ends with a learned potential, and not DFT (195 atoms): 41 s on one shared H100.", "rev-vdW-DF2 force constants of an adsorbate by finite differences in our DFT code, 5 runs (195 atoms): 3,650 to 9,395 s each on 16 vCPUs (AMD EPYC, Intel Xeon)."]}